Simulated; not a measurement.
{"formula": "YScO3", "space_group": "Pnma", "property": "point defect", "of": {"defect": "Cl on O's site", "site": ["O", "4c", 0.4433, 0.25, 0.6292]}, "method": {"name": "HSE06 supercell at one k-point, with the atoms held where r²SCAN left them after a search in PBEsol, and corrected for its size", "program": "VASP 6.6.1, with our DFT code for the band gap and the permittivities, and pydefect 0.10.1 for the correction", "known_error": "Twenty donors' levels were 0.13 eV from measured ones on average, but the eight deeper than 0.1 eV were 0.3 off and the worst 1.2."}, "notes": ["Only the nearest neighbours are listed, so longer bonds may be left out.", "The remaining notes are on the crystal's structure and ground state.", "The gap in r²SCAN is typically 20 to 30% too narrow, by our tests."], "caution": "Some of these results are doubtful; see the notes after them.", "structure": {"cell": {"a": 5.712, "b": 7.911, "c": 5.421}, "sites": [["Y", "4c", 0.0631, 0.25, 0.4803], ["Sc", "4a", 0, 0, 0], ["O", "4c", 0.4433, 0.25, 0.6292], ["O", "8d", 0.1939, 0.5677, 0.691]], "relaxed_in": "r²SCAN", "starting_structure": "a calculated one from the Materials Project"}, "values": {"host_band_gap_eV": 6.33, "stable_charges": [1, 0], "further_charges_may_be_stable": true, "transition_levels": [{"charges": "+1/0", "above_valence_band_eV": 5.66, "below_conduction_band_eV": 0.67}]}, "ground_state": {"method": "r²SCAN", "program": "our DFT code", "energy_above_hull_meV_per_atom": 15, "magnetic_order": "none"}, "notes_on_the_results": {"notes": ["Charges from +1 to −1 were calculated, in a supercell of 80 atoms whose images lie 10.8 Å apart. There, at one mean-value k-point, away from Γ, VASP relaxed ten defect structures with PBEsol, and then, with r²SCAN, the best at each charge that the defect held. A relaxation stops, often at its first step in the second functional, once it is predicted to gain under 4 meV more in the first or 8 meV in the second, and that gain is counted. One that runs out of steps may have up to 50 meV left. The size correction (after Kumagai and Oba) uses a static permittivity of 21 to 34 by axis. Of two sites it is on the one that is lowest at a charge of +1, by 0.11 eV in PBEsol. Its other charges were started only there, and on another site its levels may differ.", "VASP then ran HSE06 on three of the defect's structures and on the perfect cell, with the atoms held. Those are the states that were stable in r²SCAN or might become so, and the hybrid hasn't tested any other charge. The valence-band top is the perfect cell's highest level, moved by r²SCAN's step from its k-point to the true top, and the gap of 6.3 eV is HSE06's by our DFT code.", "As the Fermi level rises through the gap, the defect's charge goes from +1 to 0. (+1/0) lies 5.66 eV above the valence-band top and 0.67 eV below the conduction-band bottom. No negative state was found to be stable in the gap (but no starting structure put a second electron into the first one's distortion).", "Counting from the valence-band top, the study from r²SCAN's energies, in the same gap, has (+1/0) at 5.47 eV. That study's energy at a charge of 0 isn't plain r²SCAN's, whose self-interaction tends to spread a carrier. The trapped electron's energy is taken from its orbital, as calculated in the same structure without that carrier. Not all of that study's levels are settled.", "At a charge of +1, it has 2 Sc at 2.46 Å, 2 Y at 2.53 to 2.64 Å and 1 O at 2.95 Å, where O had 2 Sc at 2.12 Å, 2 Y at 2.22 to 2.32 Å and 1 O at 3.14 Å. At a charge of 0, with one unpaired electron and 60% of the atoms' spin on one Y and two Sc, it has 2 Sc at 2.49 Å, 2 Y at 2.58 to 2.67 Å and 3 O at 2.92 to 3.03 Å, where O had 2 Sc at 2.12 Å, 2 Y at 2.22 to 2.32 Å and 2 O at 2.91 Å, and lies 0.3 Å off the site.", "With self-interaction taken out, the study in r²SCAN traps an electron 0.86 eV from the conduction-band bottom, at a charge of 0. Methods can differ by half an eV or more on such a carrier, even on one structure.", "HSE06 often makes so wide a gap too narrow, by a few tenths of an eV or, in the widest, by over 2 eV, so levels may lie further from one edge or both than is given, and one just inside the true gap may be missed."]}, "run_times": {"this_property": ["Our DFT code, r²SCAN single point (20 atoms, 36 k-points): 6 s on 4 vCPUs (AMD EPYC).", "Our DFT code, HSE06 single point with band energies (20 atoms, 24 k-points, bands at 1 k-point): 37 s on 16 vCPUs (AMD EPYC).", "Our DFT code, r²SCAN single point with band energies (20 atoms, 90 k-points, bands at 4 k-points): 14 s on 4 vCPUs (AMD EPYC).", "Our DFT code, r²SCAN DFPT Γ-point phonons, permittivity and Born charges with their ground state (20 atoms, 36 k-points, further k-points of its own for the field's response): 38 s on 16 vCPUs (AMD EPYC).", "pydefect, finite-size charge corrections, 17 runs: 1 to 4 s each on 4 vCPUs (AMD EPYC), summing to 42 s.", "Its runs, timed or not, include those on the perfect crystal, and the semilocal search for the defect's structures."]}}